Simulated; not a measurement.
{"formula": "IrAs3", "space_group": "Im-3", "property": "point defect", "of": {"defect": "P on As's site"}, "method": {"name": "r²SCAN supercell at one k-point, searched from several starting structures in PBEsol, corrected for its size, and set against HSE06's band edges", "program": "VASP 6.6.1, with our DFT code for the band edges and the permittivity, and pydefect 0.10.1 for the correction", "known_error": "This sort of defect wasn't checked systematically, but donors' levels deeper than 0.1 eV were 0.4 eV from measured ones on average, and anion vacancies' 0.6 eV; formation energies were 0.5 eV off for Schottky and Frenkel pairs, nearly all in halides, and a like calculation of neutral oxygen vacancies was 0.8 eV off."}, "notes": ["Charges from +2 to −2 were calculated, in a supercell of 64 atoms whose images lie 12.0 Å apart. There, at one mean-value k-point, away from Γ, VASP relaxed 15 defect structures with PBEsol, and then, with r²SCAN, the best at each charge that the defect held. A relaxation stops, often at its first step in the second functional, once it is predicted to gain under 4 meV more in the first or 8 meV in the second, and that gain is counted. One that runs out of steps may have up to 50 meV left. The size correction (after Kumagai and Oba) uses a static permittivity of 18.9, from our DFT code's perturbation theory with r²SCAN. That functional gives this crystal a direct gap of only 0.39 eV, so the permittivity is a rough one, from a coarse k-mesh that avoids the points of high symmetry.", "An electron that might trap itself beside it wasn't sought. Only the nearest neighbours are listed, so longer bonds may be left out."], "caution": "The crystal's structure or ground state is in some doubt; see the notes after the results.", "values": {"host_band_gap_eV": 0.75, "stable_charges": [0], "transition_levels": [], "formation_energy_with_fermi_level_at_valence_band_top_eV": {"0": 0.15}, "formation_energy_with_fermi_level_in_mid_gap_eV": 0.15, "growth_for_these_energies": {"favours_the_defect": "most", "chemical_potentials_from_elements_at_0_K_eV": {"P": -0.5, "As": -0.16}, "in_equilibrium_with": ["solid IrP₃ from the Materials Project"]}}, "structure": {"cell": {"a": 8.514}, "sites": [["Ir", "8c", 0.25, 0.25, 0.25], ["As", "24g", 0, 0.1451, 0.3479]], "relaxed_in": "r²SCAN", "starting_structure": "a measured one from the Crystallography Open Database"}, "ground_state": {"method": "r²SCAN", "program": "our DFT code", "energy_above_hull_meV_per_atom": 0, "magnetic_order": "none"}, "notes_on_the_results": {"notes": ["Aligned by the mean electrostatic potential, HSE06's valence-band top lies 0.13 eV below r²SCAN's, and its conduction-band bottom 0.25 eV above r²SCAN's, whose gap is 0.37 eV with the supercell's settings. These values leave out spin–orbit coupling, which widens the ground state's gap by 0.03 eV. Unless it is said below, a deep level stays put while those edges move, so its depth changes by that edge's shift.", "The defect is neutral at every Fermi level, with no level in the gap.", "At a charge of 0, it has 2 Ir at 2.37 Å and 2 As at 2.41 to 2.54 Å, where As had 2 Ir at 2.45 Å and 2 As at 2.47 to 2.59 Å.", "The remaining notes are on the crystal's structure and ground state.", "In r²SCAN, a gap as narrow as this crystal's is often half the real one, or less."]}, "run_times": {"this_property": ["Our DFT code, r²SCAN single point (16 atoms, 3×3×3 k-mesh): 6 s on 4 vCPUs (AMD EPYC).", "Our DFT code, HSE06 single point (16 atoms, 4×4×4 k-mesh): 39 s on 16 vCPUs (AMD EPYC).", "Our DFT code, r²SCAN single point with band energies (16 atoms, 4×4×4 k-mesh, bands at 4 k-points): 13 s on 4 vCPUs (AMD EPYC).", "Our DFT code, r²SCAN DFPT permittivity and Born charges with their ground state (16 atoms, 3×3×3 k-mesh): 4.1 min on 16 vCPUs (AMD EPYC).", "Our DFT code, r²SCAN DFPT Γ-point phonons with their ground state (16 atoms, 3×3×3 k-mesh): 8.6 min on 16 vCPUs (AMD EPYC).", "pydefect, finite-size charge corrections, 12 runs: 2 s each on 4 vCPUs (Intel Xeon), summing to 24 s.", "Its runs, timed or not, include those on the perfect crystal, and any on an element, but not those behind its hull of competing phases."]}}